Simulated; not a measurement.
{"formula": "LaPtZn2", "space_group": "Cmcm", "property": "plasma frequency and Fermi velocity", "method": {"name": "r²SCAN", "program": "The DFT code and BoltzTraP2 26.3.1", "known_error": "In our tests on 28 metals, its plasma frequencies missed the measured ones by 13% in the median and were mostly too high, most of all in the magnets Fe and FeSn, at 1.7 and 2.6 times the measured."}, "notes": ["BoltzTraP2 interpolated the bands from 560 irreducible k-points. The sums over the Fermi surface are at 300 K, without spin–orbit coupling. The plasma frequency is Drude's, unscreened. All electrons are taken to have one mean free path λ, which isn't calculated. Correlations that make electrons heavier are left out."], "values": {"plasma_frequency_eV": 3.74, "rms_fermi_velocity_1e5_m_per_s": 4.95, "resistivity_times_mean_free_path_1e-16_ohm_m2": 18.5, "lowest_plasma_frequency_eV": 2.92, "highest_plasma_frequency_eV": 4.61, "resistivity_times_mean_free_path_along_best_axis_1e-16_ohm_m2": 12.9, "resistivity_times_mean_free_path_along_worst_axis_1e-16_ohm_m2": 27.1}, "structure": {"cell": {"a": 4.268, "b": 10.058, "c": 7.479}, "sites": [["La", "4c", 0, 0.0699, 0.25], ["Pt", "4c", 0, 0.786, 0.25], ["Zn", "8f", 0, 0.3528, 0.0561]], "relaxed_in": "r²SCAN", "starting_structure": "a calculated one from the Alexandria database"}, "ground_state": {"method": "r²SCAN", "program": "dft", "energy_above_hull_meV_per_atom": 11, "magnetic_order": "none"}, "notes_on_the_results": {"notes": ["The plasma frequency is 4.61 eV along a, 3.48 along c and 2.92 along b, with a root mean square of 3.74. On their own k-mesh, these sums have 0.44 states per eV and atom at the Fermi level.", "The resistivity times λ is 12.9 × 10⁻¹⁶ Ω m² along a, 20.9 along c and 27.1 along b, with a harmonic mean of 18.5."]}, "run_times": {"this_property": ["r²SCAN single point with band energies (8 atoms, 288 k-points, bands at 90 k-points): 20 s on 4 vCPUs (AMD EPYC).", "r²SCAN single point with band energies, 4 runs (8 atoms, 288 k-points): from 12 s (bands at 228 k-points) to 16 s (bands at 320 k-points) on 16 vCPUs (AMD EPYC), summing to 59 s.", "BoltzTraP2, band interpolation and Boltzmann transport, 3 runs (8 atoms, 6 bands): from 4 s (90 irreducible k-points) to 6 s (560 irreducible k-points) on 4 vCPUs (Intel Xeon), summing to 16 s.", "Together these used 18 vCPU-minutes."]}}